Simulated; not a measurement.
{"material": "amorphous SiO₂/largely crystalline HfO₂ with an oxide layer of 50% Be and 50% V, at 10.9×10¹⁴ cations/cm²", "family": "thinner and thicker dipole layers between amorphous silica and largely crystalline hafnia", "design": {"dopant": "V", "codopant": "Be", "share": 50, "cations": 12}, "added_cations_1e14_per_cm2": {"Be": 5.44, "V": 5.44}, "method": "Learned potentials made this structure. NEP89 quenched the two films, and PET-MAD relaxed them, and then, with every mass set to 25 u, melted the middle of the stack at 5000 K, held it at 3200 K for 4.5 ps, cooled it to 1400 K in 9 ps and then to 100 K, and relaxed it. r²SCAN at 500 eV (PAW, Γ point, dipole correction) then relaxed it for up to 12 steps, towards 0.12 eV/Å. Atoms tagged 0 stayed where the potentials put them, and those tagged 2 moved as one body. The undoped stacks' and crystalline oxides' values were calculated beforehand in the DFT code, with the same PAW files. A threshold shift is the vacuum step of a blank, which is the same stack with a layer of HfO₂, less this stack's. The blank's layer has as many cations as this one. What HSE06 adds to the blank is taken from a blank with eight. No cell was tested for whether bonds still join the silica to the hafnia.", "check_against_measurements": "At this dose the method failed its check. With La, Al and Y, mean shifts from the blank were 0.37 V off, where predicting no shift gives 0.29, though the three came out in the measured order. From the stack with no layer, which wasn't the check's zero, they were 0.20 V off. The measured values were interpolated or scaled from other doses, and the other elements and quantities are unchecked at this one. No measured shift was compared for Be. No measured shift was compared for V.", "limits": "There is no silicon channel, gate metal or fixed charge, and the layer was put at the interface by hand. The potentials have no explicit long-range electrostatics. PET-MAD's energies favour large dipoles more than r²SCAN's do, so it probably exaggerates differences between layers. The slab's free faces can set its gap. The melt's height is fixed by an assumed volume for each oxide, which the added thickness mostly repeats.", "note": "This is one small glass. Its step scatters from glass to glass by 0.6 to 1.2 V, depending on the layer, so only the mean of many is a prediction. A state's shares are as the DFT code divides it among the atoms, and another division would give other shares.", "zero_of_the_shifts": "The blank only adds HfO₂ to HfO₂, which should shift nothing, yet its vacuum step lies 0.41 ± 0.05 V from that of the stack with no layer, for an unknown cause. So the zero of these shifts is unsure by about that much, and those from the blank were mostly more negative than the measured ones. This layer's mean shift is negative from the blank and positive from the stack with no layer, so the calculation doesn't show which way it moves a threshold.", "threshold_shift_of_all_cells_V": {"mean": -0.042, "standard_error": 0.078, "cells": 124, "mean_from_the_stack_with_no_layer": 0.357}, "r2SCAN": {"vacuum_step_hafnia_less_silica_eV": -2.142, "slab_gap_eV": 1.824, "highest_filled_state_shares": {"O": 0.94, "Si": 0.03, "Hf": 0.0, "Be": 0.02, "V": 0.01}, "lowest_empty_state_shares": {"O": 0.26, "Si": 0.0, "Hf": 0.05, "Be": 0.01, "V": 0.68}, "threshold_shift_V": 0.072, "largest_force_left_eV_per_angstrom": 0.111, "dopants": {"Be": {"effective_coordination_number": 3.6, "oxygen_bond_angstrom": 1.631, "share_of_its_oxygens_on_Si": 0.23, "share_of_its_oxygens_on_Hf": 0.64}, "V": {"effective_coordination_number": 3.87, "oxygen_bond_angstrom": 1.718, "share_of_its_oxygens_on_Si": 0.12, "share_of_its_oxygens_on_Hf": 0.71}}, "Si_O_Si_bridges": 44, "oxygens_on_one_Si": 8, "O_O_bonds": 0}, "structure_from_the_learned_potentials": {"cell_angstrom": [10.5, 10.5, 30.0], "elements": "O O O Si O O Si Si O O O O O O Si O O Si Si O O O Si O O Si Si Si Si O O O Si Si O O O O O O O O O Si O Si O O O O O O Si Si Si O Si O Si O Si O O Si O Si Si O O O O O O O Hf Hf O O O Hf O O O Hf O Hf Hf O O O O Hf O Hf O O Hf O Hf O Hf O O Hf O Hf O O O O O O Hf O O O O Hf Hf Hf O O O O O Hf O Hf O O O Hf Hf Hf O O Hf O Hf O O O O O Be O O O O V O Be V O O O O O V V O Be O V O Be O O O O O O Be V O O Be", "tags": "010101000100110001111001111100000010100001110011001100111000000011110011212111122111122221111111211112222122122221112211222111121211211221221121111111111111111111111111111111111", "positions_angstrom": [[1.491, 1.993, 8.8], [2.491, 3.448, 10.701], [9.067, 2.102, 5.294], [4.812, 9.412, 13.402], [9.126, 8.83, 7.451], [0.218, 3.206, 12.361], [10.117, 4.784, 8.175], [3.852, 3.66, 6.463], [1.049, 8.034, 7.518], [2.121, 6.918, 9.794], [8.272, 7.332, 5.451], [5.706, 0.946, 8.021], [7.459, 2.266, 9.612], [0.363, 10.16, 8.721], [5.2, 6.271, 7.077], [8.322, 10.027, 5.256], [3.523, 3.583, 8.023], [0.777, 0.832, 9.707], [1.822, 3.681, 12.228], [2.49, 2.707, 13.341], [8.016, 7.121, 12.689], [2.605, 4.09, 5.55], [10.39, 8.672, 8.454], [1.758, 0.149, 10.828], [10.075, 5.921, 14.063], [8.372, 1.413, 10.678], [7.721, 8.548, 13.47], [9.191, 3.098, 12.914], [1.323, 4.971, 5.925], [8.034, 4.657, 5.648], [4.728, 7.453, 6.071], [4.507, 6.543, 8.525], [7.152, 0.854, 8.772], [3.943, 8.838, 6.367], [3.77, 8.872, 10.309], [4.949, 4.838, 6.373], [10.423, 5.102, 9.72], [9.481, 3.463, 7.471], [6.614, 1.457, 5.575], [8.233, 0.871, 7.553], [0.058, 4.29, 5.185], [7.675, 10.475, 10.07], [1.966, 5.243, 12.541], [3.454, 7.742, 9.143], [1.112, 4.947, 7.553], [1.286, 8.006, 5.906], [9.948, 1.416, 10.369], [3.797, 1.29, 9.91], [4.82, 10.1, 5.94], [6.773, 6.34, 7.338], [8.277, 1.956, 12.178], [10.147, 7.766, 9.726], [9.26, 3.594, 5.854], [5.319, 1.043, 6.43], [2.914, 2.637, 9.338], [4.759, 10.315, 14.792], [3.381, 10.419, 10.794], [9.29, 6.03, 7.536], [9.034, 8.709, 5.827], [0.013, 8.662, 5.177], [8.076, 6.075, 6.454], [2.578, 8.879, 5.517], [1.52, 6.485, 5.428], [8.101, 0.973, 5.93], [6.329, 9.185, 12.888], [0.567, 6.532, 10.247], [9.166, 6.012, 12.699], [10.466, 6.46, 11.771], [3.565, 8.89, 7.946], [4.25, 2.17, 6.034], [3.999, 10.319, 12.311], [9.027, 9.498, 13.106], [6.963, 5.487, 24.116], [10.083, 1.058, 16.545], [4.251, 5.724, 24.216], [4.803, 9.101, 20.572], [0.905, 7.053, 16.936], [0.967, 2.284, 18.468], [10.101, 3.659, 20.072], [4.368, 1.821, 24.256], [8.275, 0.372, 24.258], [3.285, 1.177, 19.924], [8.482, 1.468, 21.833], [8.949, 5.397, 20.494], [7.524, 4.149, 21.083], [7.033, 7.414, 23.43], [1.469, 3.68, 22.647], [5.33, 7.437, 24.649], [0.049, 3.604, 24.235], [7.846, 9.097, 17.581], [2.812, 8.936, 19.712], [1.245, 4.43, 18.974], [6.275, 0.024, 20.699], [0.148, 5.598, 15.926], [8.78, 10.371, 19.759], [2.518, 6.431, 19.11], [9.626, 9.194, 24.051], [5.345, 7.113, 20.005], [3.996, 5.584, 20.494], [3.081, 7.007, 21.536], [9.793, 8.796, 20.487], [8.092, 8.172, 24.823], [8.378, 6.297, 22.285], [9.241, 5.224, 23.81], [5.758, 2.07, 22.823], [3.418, 3.517, 16.31], [2.782, 2.23, 23.174], [4.961, 5.511, 22.401], [0.816, 0.051, 20.564], [2.397, 5.136, 23.653], [3.046, 0.113, 24.415], [8.55, 9.128, 22.341], [6.453, 3.992, 22.668], [3.583, 3.758, 18.382], [3.499, 9.798, 22.08], [2.225, 4.339, 20.782], [10.324, 6.884, 24.296], [4.241, 9.051, 23.885], [6.819, 7.622, 18.508], [7.138, 0.28, 18.66], [4.698, 3.771, 24.73], [5.559, 0.132, 24.376], [8.086, 3.411, 23.714], [7.56, 5.357, 18.8], [10.321, 5.803, 18.907], [9.733, 1.648, 20.206], [0.69, 7.416, 21.007], [9.452, 1.916, 23.593], [8.527, 4.551, 12.495], [0.273, 0.466, 24.203], [1.873, 10.361, 17.843], [8.44, 2.454, 16.402], [6.895, 0.231, 22.75], [2.096, 8.26, 17.876], [4.776, 3.599, 20.731], [2.944, 7.464, 24.111], [1.755, 0.334, 22.682], [6.884, 3.832, 16.588], [1.361, 6.941, 22.904], [5.866, 8.885, 22.482], [0.451, 1.975, 22.08], [0.032, 5.177, 22.209], [0.903, 8.91, 23.019], [5.781, 1.917, 18.958], [10.15, 7.125, 18.011], [4.197, 7.922, 13.837], [1.984, 2.02, 15.757], [9.307, 4.286, 16.726], [8.979, 6.785, 16.843], [3.561, 6.82, 15.099], [4.909, 2.618, 14.986], [2.156, 10.483, 19.608], [5.183, 1.195, 15.792], [1.017, 8.143, 13.321], [10.048, 8.955, 15.524], [1.614, 4.428, 16.832], [7.58, 8.34, 15.031], [4.117, 1.523, 17.051], [0.086, 9.382, 13.979], [1.116, 1.267, 17.103], [9.022, 2.762, 14.493], [1.178, 6.45, 13.198], [4.175, 5.265, 15.575], [7.617, 5.278, 17.121], [6.813, 1.063, 16.502], [8.575, 8.419, 16.192], [1.985, 6.367, 14.776], [3.5, 7.822, 16.482], [8.353, 7.482, 19.895], [0.994, 0.349, 13.973], [5.576, 9.272, 18.667], [6.416, 6.488, 16.877], [2.134, 7.476, 20.374], [4.339, 2.485, 19.484], [8.483, 1.932, 18.46], [0.155, 8.465, 18.692], [1.799, 1.637, 14.148]]}, "structure_after_r2SCAN": {"cell_angstrom": [10.5, 10.5, 30.0], "elements": "O O O Si O O Si Si O O O O O O Si O O Si Si O O O Si O O Si Si Si Si O O O Si Si O O O O O O O O O Si O Si O O O O O O Si Si Si O Si O Si O Si O O Si O Si Si O O O O O O O Hf Hf O O O Hf O O O Hf O Hf Hf O O O O Hf O Hf O O Hf O Hf O Hf O O Hf O Hf O O O O O O Hf O O O O Hf Hf Hf O O O O O Hf O Hf O O O Hf Hf Hf O O Hf O Hf O O O O O Be O O O O V O Be V O O O O O V V O Be O V O Be O O O O O O Be V O O Be", "tags": "010101000100110001111001111100000010100001110011001100111000000011110011212111122111122221111111211112222122122221112211222111121211211221221121111111111111111111111111111111111", "positions_angstrom": [[1.491, 1.993, 8.8], [2.644, 3.551, 10.582], [9.067, 2.102, 5.294], [5.298, 9.712, 13.227], [9.126, 8.83, 7.451], [0.486, 3.371, 12.219], [10.117, 4.784, 8.175], [3.852, 3.66, 6.463], [1.049, 8.034, 7.518], [2.148, 6.965, 9.743], [8.272, 7.332, 5.451], [5.706, 0.946, 8.021], [7.502, 2.306, 9.557], [0.414, 10.126, 8.786], [5.2, 6.271, 7.077], [8.322, 10.027, 5.256], [3.523, 3.583, 8.023], [0.836, 0.822, 9.735], [2.082, 3.874, 12.098], [2.85, 2.991, 13.209], [8.374, 7.361, 12.803], [2.605, 4.09, 5.55], [10.39, 8.672, 8.454], [1.874, 0.193, 10.852], [10.511, 6.205, 14.063], [8.424, 1.51, 10.653], [8.194, 8.89, 13.397], [9.478, 3.277, 12.812], [1.323, 4.971, 5.925], [8.034, 4.657, 5.648], [4.728, 7.453, 6.071], [4.507, 6.543, 8.525], [7.152, 0.854, 8.772], [3.943, 8.838, 6.367], [3.826, 8.887, 10.306], [4.949, 4.838, 6.373], [10.447, 5.118, 9.722], [9.481, 3.463, 7.471], [6.614, 1.457, 5.575], [8.233, 0.871, 7.553], [0.058, 4.29, 5.185], [7.689, 10.548, 10.113], [2.262, 5.436, 12.38], [3.494, 7.756, 9.14], [1.112, 4.947, 7.553], [1.286, 8.006, 5.906], [10.004, 1.399, 10.392], [3.842, 1.311, 9.811], [4.82, 10.1, 5.94], [6.773, 6.34, 7.338], [8.426, 2.232, 12.098], [10.115, 7.735, 9.692], [9.26, 3.594, 5.854], [5.319, 1.043, 6.43], [2.942, 2.641, 9.277], [5.304, 10.644, 14.596], [3.503, 10.463, 10.737], [9.29, 6.03, 7.536], [9.034, 8.709, 5.827], [0.013, 8.662, 5.177], [8.076, 6.075, 6.454], [2.578, 8.879, 5.517], [1.52, 6.485, 5.428], [8.101, 0.973, 5.93], [6.831, 9.532, 12.746], [0.616, 6.558, 10.174], [9.495, 6.225, 12.781], [10.716, 6.598, 11.747], [3.565, 8.89, 7.946], [4.25, 2.17, 6.034], [4.357, 10.489, 12.145], [9.527, 9.746, 12.908], [7.824, 5.957, 23.957], [10.716, 1.364, 16.489], [5.111, 6.194, 24.057], [5.624, 9.515, 20.412], [1.615, 7.536, 16.729], [1.663, 2.663, 18.34], [10.926, 4.121, 19.934], [5.228, 2.291, 24.097], [9.135, 0.842, 24.099], [4.037, 1.617, 19.793], [9.32, 1.932, 21.692], [9.786, 5.86, 20.332], [8.38, 4.607, 20.933], [7.893, 7.884, 23.271], [2.329, 4.15, 22.488], [6.19, 7.907, 24.49], [0.909, 4.074, 24.076], [8.641, 9.552, 17.461], [3.635, 9.379, 19.55], [2.043, 4.832, 18.816], [7.077, 0.488, 20.539], [0.811, 6.011, 15.849], [9.61, 10.821, 19.615], [3.348, 6.891, 18.946], [10.486, 9.664, 23.892], [6.204, 7.538, 19.856], [4.837, 6.054, 20.344], [3.946, 7.499, 21.372], [10.641, 9.255, 20.331], [8.952, 8.642, 24.664], [9.238, 6.767, 22.126], [10.102, 5.694, 23.651], [6.619, 2.541, 22.664], [4.071, 3.832, 16.111], [3.642, 2.7, 23.015], [5.822, 5.981, 22.242], [1.632, 0.477, 20.414], [3.257, 5.606, 23.494], [3.906, 0.583, 24.256], [9.411, 9.598, 22.182], [7.313, 4.462, 22.509], [4.28, 4.091, 18.167], [4.345, 10.258, 21.926], [3.065, 4.808, 20.621], [11.185, 7.354, 24.137], [5.101, 9.521, 23.726], [7.676, 8.02, 18.342], [7.907, 0.688, 18.557], [5.559, 4.241, 24.571], [6.419, 0.602, 24.217], [8.946, 3.881, 23.555], [8.337, 5.787, 18.674], [11.136, 6.218, 18.668], [10.544, 2.098, 20.044], [1.543, 7.861, 20.847], [10.313, 2.386, 23.434], [8.832, 4.777, 12.597], [1.134, 0.936, 24.044], [2.622, 10.74, 17.685], [9.055, 2.805, 16.319], [7.755, 0.701, 22.591], [2.879, 8.633, 17.71], [5.603, 4.077, 20.51], [3.805, 7.934, 23.952], [2.615, 0.804, 22.523], [7.5, 4.178, 16.558], [2.221, 7.412, 22.745], [6.726, 9.355, 22.324], [1.305, 2.444, 21.914], [0.884, 5.638, 22.052], [1.763, 9.38, 22.86], [6.477, 2.306, 18.737], [10.902, 7.591, 17.84], [4.741, 8.196, 13.608], [2.58, 2.346, 15.626], [9.914, 4.671, 16.522], [9.641, 7.234, 16.778], [4.142, 7.1, 14.87], [5.563, 2.934, 14.793], [2.961, 10.892, 19.454], [5.84, 1.505, 15.598], [1.497, 8.361, 13.074], [10.624, 9.263, 15.282], [2.296, 4.804, 16.68], [8.099, 8.854, 14.977], [4.774, 1.848, 16.841], [0.623, 9.651, 13.732], [1.762, 1.604, 16.996], [9.459, 2.881, 14.381], [1.561, 6.693, 12.977], [4.802, 5.56, 15.333], [8.282, 5.632, 16.997], [7.457, 1.419, 16.368], [9.212, 8.848, 16.041], [2.552, 6.664, 14.574], [4.165, 8.118, 16.234], [9.207, 7.912, 19.738], [1.553, 0.598, 13.834], [6.382, 9.674, 18.524], [7.106, 6.858, 16.754], [2.986, 7.949, 20.212], [5.086, 2.919, 19.323], [9.192, 2.385, 18.37], [0.958, 8.89, 18.542], [2.292, 1.903, 14.054]]}, "run_times": ["melt and quench of 2 cells with the learned potential PET-MAD, 64 runs (177 atoms): 2,160 to 5,797 s each on 4 vCPUs (AMD EPYC, Intel Xeon).", "r²SCAN relaxation, 128 runs (177 atoms): 133 to 955 s each on 16 vCPUs (AMD EPYC, Intel Xeon).", "HSE06 single point, 4 runs (177 atoms): 702 to 1,275 s each on 16 vCPUs (AMD EPYC, Intel Xeon)."]}